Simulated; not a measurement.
{"formula": "Li3PS4", "space_group": "Pmn2_1", "property": "large polarons", "method": {"name": "r²SCAN, by Fröhlich's model and Feynman's solution of it, from the band masses, the Born charges and the vibrations at Γ", "program": "dft", "known_error": "In our tests on six simple semiconductors and halides, the electrons' coupling lay within 20% of the value that follows from measurements in five (listed by Devreese, arXiv:cond-mat/0004497) and was half of it in CuCl (whose measured phonon we took from memory), and holes, edges of d or f bands and compounds of Pb, Bi or Po weren't tested."}, "notes": ["Masses are in electron masses, at the polar phonons' energy from each band edge, and α is the Fröhlich coupling. The model leaves out short-range forces, which can trap a carrier whatever its α.", "Here k is in the reciprocal vectors of the cell that is given.", "The remaining notes are on the crystal's structure and ground state.", "The gap in r²SCAN is typically 20 to 30% too narrow, by our tests."], "structure": {"cell": {"a": 7.732, "b": 6.578, "c": 6.188}, "sites": [["Li", "2a", 0, 0.1467, 0], ["Li", "4b", 0.2435, 0.3162, 0.4904], ["P", "2a", 0, 0.8181, 0.4898], ["S", "2a", 0, 0.1117, 0.6001], ["S", "2a", 0, 0.8096, 0.1583], ["S", "4b", 0.2177, 0.6727, 0.5993]], "relaxed_in": "r²SCAN", "starting_structure": "a calculated one from the Materials Cloud three-dimensional crystals database, as copied in the data set Massive Atomic Diversity"}, "values": {"electron_frohlich_coupling": 1.76, "electron_polaron_binding_meV": 100, "electron_polaron_mass_m_e": 1.6, "hole_frohlich_coupling": 1.98, "hole_polaron_binding_meV": 112, "hole_polaron_mass_m_e": 2.5, "mean_longitudinal_polar_phonon_meV": 55}, "ground_state": {"method": "r²SCAN", "program": "dft", "energy_above_hull_meV_per_atom": 0, "magnetic_order": "none"}, "notes_on_the_results": {"notes": ["ε∞ is 3.86 and ε₀ is 6.33, and 1/ε∞ − 1/ε₀, as a mean over directions, is 0.101. The longitudinal polar modes that screen most lie between 38 and 73 meV.", "Electrons, at a point near k = (0, 0.5, 0.13): the conductivity mass is 1.0, and α uses ⟨√m⟩² = 1.2. Summed over the polar modes, α is 1.76, and with a mean phonon of 55 meV the length √(ħ/2mω) is 7.5 Å. The polaron is bound by 99.6 meV, and its mass is 1.6. With the band's anisotropy, the coupling adds to the polaron's mass, to first order, as α = 2.40 would in a round band. By direction and band, the masses run from about 0.49 to 12 or more, so one mass stands for them only roughly. Another valley at a point near k = (0, 0, 0.38), 0.08 eV further from the gap, is left out.", "Holes, at the zone-boundary point k = (0, 0.5, 0): the conductivity mass is 1.7, and α uses ⟨√m⟩² = 1.5. Summed over the polar modes, α is 1.98, and with a mean phonon of 55 meV the length √(ħ/2mω) is 6.7 Å. The polaron is bound by 112 meV, and its mass is 2.5. Another valley at a point near k = (0, 0, 0.31), 0.08 eV further from the gap, is left out.", "Each band within 0.12 eV of an edge is calculated out to 0.4 Å⁻¹ from it, and interpolated smoothly between the calculated directions. The conductivity mass is from the carriers' mean squared speed in those bands, by Boltzmann's weights. Their kT is set to two fifths of the phonons' energy, so that a parabolic band's current would be carried at that energy.", "For the coupling and the range of masses, a band is taken as a parabola in each direction, which understates α and the polaron's mass where it flattens further out. Where it doesn't reach the phonons' energy, the parabola is fitted where it comes nearest to that, and is rough. In the coupling, a split-off band counts by its Boltzmann factor at 300 K, or is left out if it's over 0.04 eV away and flat in some direction. A polaron's mass is the conductivity mass times the factor that Feynman's whole solution gives for the ellipsoid that best fits its band."]}, "run_times": {"this_property": ["r²SCAN DFPT Γ-point phonons, permittivity and Born charges with their ground state (16 atoms, 36 k-points, further k-points of its own for the field's response): 36 s on 16 vCPUs (AMD EPYC).", "r²SCAN single point with band energies, 2 runs (16 atoms, 36 k-points): 9 s (bands at 56 k-points) and 11 s (bands at 106 k-points) on 16 vCPUs (AMD EPYC).", "r²SCAN single point with band energies, 6 runs (16 atoms, 36 k-points): from 9 s to 11 s (both of those: bands at 7 k-points) on 4 vCPUs (AMD EPYC), summing to 61 s.", "r²SCAN single point with band energies, 2 runs (16 atoms, 36 k-points): 11 s (bands at 7 k-points) and 94 s (bands at 169 k-points) on 4 vCPUs (Intel Xeon).", "Together these used 26 vCPU-minutes."]}}